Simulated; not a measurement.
{"formula": "La2AuSn3", "space_group": "Fmmm", "property": "optical response and colour of a metal", "method": {"name": "r²SCAN", "program": "dft", "known_error": "In our tests on 21 metals, its reflectance near 633 nm missed the measured one by 4 percentage points in the median, but by 19 to 28 in copper, TiN and AuAl₂, and in an earlier test by 38 in VN."}, "notes": ["The spectrum is that of independent particles, without local fields or spin–orbit coupling. The free electrons' damping isn't calculated, but taken as 0.1 eV. The transitions between bands are smeared by 0.1 eV, and their lifetimes, which would smooth peaks and dips, are left out.", "A reflectance is a flat surface's at normal incidence, and the colour is that of its mirror reflection in daylight. They and ε are means over polarisations. The film is free-standing and has that mean ε, and the sunlight is AM1.5G. The sphere is far smaller than the wavelength, and a value for a range is a mean over photon energy. The dip is the lowest clear local minimum from 390 to 750 nm, and its place is only rough.", "r²SCAN misplaces the f levels of La, so the transitions from or to them are unreliable.", "The lowest plasmon is taken as the first energy at which ε₁ rises through zero with an ε₂ under 2, or under 5 if that zero is sharp. The strongest peak of energy loss can lie far higher. Over 8 eV ε₁ often grazes zero, so the plasmon can be many eV wide, and another zero could have counted. Its energy hasn't been tested against measurement."], "values": {"unscreened_plasma_energy_of_free_electrons_eV": 2.7, "least_unscreened_plasma_energy_over_polarisations_eV": 2.3, "polarisation_of_plasmon_and_onset": "along a", "lowest_plasmon_eV": 12.38, "interband_onset_eV": null, "reflectance_percent": {"450 nm": 47, "550 nm": 48, "633 nm": 53, "650 nm": 54}, "permittivity_at_633_nm": {"ε1": -1.2, "ε2": 17}, "dip_in_reflectance": {"wavelength_nm": 500, "reflectance_percent": 46}, "interband_ε2": {"0.5 eV": 43, "0.75 eV": 25, "1 eV": 31, "1.25 eV": 31, "1.5 eV": 29, "2 eV": 17, "3 eV": 15, "5 eV": 7.6}, "plasmonic_quality_−ε1/ε2_at_633_nm": 0.07, "colour_CIELAB": {"L*": 75, "a*": 4, "b*": 1, "C*": 4}, "sunlight_absorbed_by_an_opaque_piece_percent": 46, "daylight_through_a_10_nm_film_percent": 29, "width_of_hyperbolic_range_eV": 0.0, "absorption_of_a_small_sphere_in_water_um2_per_um3": {"400 to 700 nm": 16, "700 to 1350 nm": 4.8}, "mean_interband_ε2_from_800_to_2500_nm": 30}, "structure": {"cell": {"a": 9.465, "b": 8.844, "c": 16.313}, "sites": [["La", "8f", 0.25, 0.25, 0.25], ["La", "8h", 0, 0.2436, 0], ["Au", "8i", 0, 0, 0.3297], ["Sn", "8i", 0, 0, 0.1677], ["Sn", "16n", 0.2626, 0, 0.0855]], "relaxed_in": "r²SCAN", "starting_structure": "a guess, made by putting other elements into a known structure and scaling its cell"}, "ground_state": {"method": "r²SCAN", "program": "dft", "energy_above_hull_meV_per_atom": 64, "magnetic_order": "none"}, "notes_on_the_results": {"notes": ["The free electrons' plasma energy is 2.70 eV (3.1 along a, 2.3 along b and 2.7 along c). The plasmon is given for light polarised along a, where the crystal conducts best. That polarisation's ε₁ first rises through zero at 0.71 eV, but with an ε₂ of 34 that is too damped to count as a plasmon. The lowest zero that is sharp, or has little loss, is the plasmon at 12.38 eV.", "For light polarised along a, the ε₂ of the transitions between bands is already over 1 at 0.3 eV, the lowest energy that is looked at, so no onset is given. A clear window, in which it stays under 1 just above the plasmon, is looked for only where the plasmon lies under 5 eV.", "At 633 nm, by axis, ε is −2.9 + 18i along a, 1.6 + 15i along b and −2.4 + 18i along c. Depending on the polarisation, it reflects 56% along a, 47% along b and 55% along c, a contrast of 9 points.", "The absorption of a small sphere of it in water has no strong, clear peak between 0.5 and 5 eV, but rises to 59 μm² per μm³ by 5 eV. The sphere's plasmon needs ε₁ near −3.5 and a small ε₂.", "From 4.51 eV to 5.83 eV, ε₁ is negative for one polarisation and positive for another, and that is the widest of several such stretches. But to count as hyperbolic it has to be larger in size than ε₂ in both, and no such range is 0.05 eV wide. Within that stretch it comes nearest at 5.24 eV, where ε is −4.2 + 7.1i along a, 2.5 + 6.7i along b and −4.5 + 6.8i along c."]}, "run_times": {"this_property": ["r²SCAN single point with independent-particle optics (12 atoms, 192 k-points, 48-point k-mesh for the optics, 226 bands, k·p interpolation between the k-points): 2.4 min on 4 vCPUs (AMD EPYC)."]}}